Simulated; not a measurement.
{"material": "amorphous Hf₅₄Si₂₄Sr₁₁Zr₁₁ oxide", "nominal_atomic_percent": {"Hf": 18.69, "O": 65.4, "Si": 8.3, "Sr": 3.81, "Zr": 3.81}, "how_its_cells_were_made": "The learned potential PET-MAD-S 1.6 cooled 6 melts of about 99 atoms (starting temperature 4200 to 4500 K) at 92 to 99 K/ps, with its pressure corrected to DFT's, to 45% of their starting temperature, and then to 300 K in a few ps. VASP, in r²SCAN+rVV10 without spin, then relaxed each glass's atoms and volume at 0 K. Springs kept the hot anions from pairing. So fast a quench leaves more disorder than a real glass has, and the composition may really crystallise or unmix.", "cell": "Number 2 of 6. One cell's values scatter about the glass's.", "atoms_in_the_cell": {"Hf": 18, "O": 64, "Si": 8, "Sr": 4, "Zr": 4}, "structure": {"method": "A learned potential's quench, last relaxed in r²SCAN+rVV10 by our DFT code.", "cubic_cell_side_angstrom": 10.789, "positions_angstrom": {"Hf": [[1.18, 4.12, 8.09], [7.99, 5.37, 2.28], [2.53, 4.6, 4.23], [5.47, 7.7, 0.58], [6.65, 7.53, 7.89], [3.09, 5.49, 0.42], [3.71, 10.34, 1.37], [3.18, 9.76, 6.59], [1.05, 0.01, 9.64], [0.02, 9.58, 3.21], [3.93, 2.6, 9.28], [0.39, 6.54, 2.34], [6.62, 0.16, 7.65], [10.44, 2.93, 3.36], [5.98, 5.56, 5.44], [1.33, 1.53, 6.46], [3.0, 7.9, 3.71], [3.16, 6.46, 6.82]], "O": [[0.1, 8.39, 1.57], [10.08, 0.26, 10.25], [0.9, 8.74, 9.61], [5.96, 0.81, 5.32], [3.04, 8.26, 8.12], [3.37, 1.03, 5.73], [5.41, 3.64, 10.02], [7.29, 7.89, 4.32], [0.35, 2.81, 1.33], [10.77, 2.51, 7.54], [4.2, 8.46, 2.08], [6.46, 5.14, 3.53], [10.11, 5.01, 7.25], [7.36, 4.64, 0.47], [5.11, 7.1, 6.76], [1.34, 6.25, 8.15], [3.99, 3.23, 4.14], [9.61, 5.86, 1.0], [4.49, 4.61, 6.57], [9.62, 9.31, 4.81], [9.83, 6.65, 9.35], [4.88, 9.99, 7.49], [2.88, 4.47, 9.38], [4.42, 0.65, 3.08], [2.22, 9.79, 2.86], [6.5, 5.76, 8.89], [5.64, 9.93, 0.74], [7.64, 6.36, 6.4], [2.86, 9.89, 10.37], [4.28, 9.45, 4.74], [1.92, 4.93, 6.09], [3.88, 6.17, 4.66], [10.74, 4.2, 9.78], [6.57, 8.18, 9.8], [9.38, 6.38, 3.51], [2.55, 8.01, 5.75], [2.33, 1.14, 1.69], [6.94, 1.51, 1.18], [1.33, 10.63, 5.19], [7.55, 9.22, 7.26], [1.12, 6.1, 0.33], [2.64, 2.71, 7.51], [4.95, 5.81, 0.97], [5.17, 1.88, 7.89], [7.12, 7.62, 1.78], [0.69, 4.67, 3.34], [0.94, 7.75, 3.89], [2.53, 6.19, 2.49], [3.42, 7.39, 10.44], [10.67, 0.86, 3.2], [6.98, 0.38, 9.6], [9.47, 2.8, 5.1], [1.46, 2.58, 4.6], [8.73, 3.56, 2.54], [6.74, 3.66, 5.92], [4.57, 1.22, 10.79], [2.95, 3.58, 1.18], [1.96, 1.91, 10.09], [8.77, 9.53, 2.43], [8.1, 1.37, 6.97], [10.16, 7.7, 6.93], [6.51, 10.04, 3.33], [1.73, 0.03, 7.77], [7.88, 3.54, 8.89]], "Si": [[7.45, 8.75, 2.96], [6.8, 4.44, 9.72], [10.49, 5.62, 10.46], [1.82, 2.44, 0.87], [10.52, 6.48, 7.85], [6.13, 0.6, 0.16], [5.29, 10.6, 4.21], [2.49, 8.42, 9.61]], "Sr": [[8.39, 0.62, 4.61], [8.99, 2.38, 0.07], [5.42, 3.27, 1.94], [9.07, 8.85, 10.71]], "Zr": [[2.4, 0.9, 3.82], [4.8, 2.67, 6.06], [9.06, 7.48, 5.25], [8.62, 3.27, 6.9]]}}, "density": {"method": "The volume that VASP's r²SCAN+rVV10 gave after the learned potential's quench.", "known_error": "It was 4% from the measured density (root mean square) in 45 oxide glasses and dense films.", "g_per_cm3": 6.84}, "thermal_conductivity": {"method": "Calculated by the harmonic theory of Allen and Feldman, in r²SCAN+rVV10 without spin, by our plane-wave PAW DFT code. That relaxed the cell's atoms again at its volume, to 0.003 eV/Å, and found its force constants by perturbation theory, at 500 eV and Γ. They were interpolated to 4×4×4 wavevectors, with the long-ranged forces of the Born charges. A mode's diffusivity sums its couplings to the others by the heat flux, and we gave that sum's delta function a Gaussian's standard deviation of 1.2 meV, which is four spacings of the lower half of the modes. The modes have Bose–Einstein statistics, and the structure is frozen at every temperature. Anharmonicity, the long free paths of sound waves, any electrons' heat and a film's interfaces are left out.", "known_error": "It usually reads low, and it failed its check on films. For about 55 bulk oxide glasses at room temperature, it gave a median 0.8 of the measured value, and 0.65 to 1.1 for eight in ten. About a quarter of those were measured as diffusivities, which we multiplied by our own heat capacities. For 19 oxide and nitride films the median was 0.8 too, but that range was 0.5 to 1.6, and it predicted the changes between one laboratory's films no better than assuming none. In–Zn and In–Ga–Zn oxides read 0.45 to 0.75, and no oxide of Hf or Zr could be checked. Other temperatures are nearly unchecked, and the cold values can be much lower still, as Si₃N₄'s was at 100 K.", "at_300_k_w_per_m_k": 0.682, "along_x_y_and_z_at_300_k_w_per_m_k": [0.67, 0.688, 0.686], "by_temperature_w_per_m_k": {"100 K": 0.351, "150 K": 0.474, "200 K": 0.566, "250 K": 0.633, "300 K": 0.682, "400 K": 0.744, "500 K": 0.779, "600 K": 0.801}}, "dielectric_response": {"method": "Perturbation theory in r²SCAN+rVV10 by our DFT code, on a shifted 2×2×2 mesh, with the ions' part from the harmonic modes at Γ. One soft mode can dominate that part in a cell.", "known_error": "These weren't themselves checked against measurements. In 356 oxide cells both constants were a median 2% above those of a method in VASP, whose static constant erred by about 25% against measured oxides. That one was 1.6 to 1.8 times too high for five of nine films with much La or Zr, and only 0.4 to 0.6 of the four highest measured constants, those of Nb₂O₅, SrTa₂O₆, LaLuO₃ and a bismuth borate.", "electronic_dielectric_constant": 3.76, "static_dielectric_constant": 14.9, "mean_born_charges_e": {"Hf": 4.75, "O": -2.24, "Si": 3.47, "Sr": 2.64, "Zr": 4.94}}, "run_times": ["r²SCAN+rVV10 relaxation, perturbation theory with a field and Allen–Feldman sums in our DFT code (98 atoms): 708 s on 16 vCPUs (AMD EPYC)."]}